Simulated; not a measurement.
{"formula": "V2C", "space_group": "P-3m1", "property": "shifts of the vibrations at Γ with pressure", "method": {"name": "harmonic modes at Γ, from force constants by perturbation theory in r²SCAN, in cells with 2% less and more volume, with the shape and atoms relaxed", "program": "The DFT code, with our own scripts for the modes and their slopes", "known_error": "In our only test on a metal, Sb, the slope was nearly twice the measured one, while in 14 insulators without moments, half of 62 measured slopes, all under 10 cm⁻¹ per GPa, were met within 0.4."}, "notes": ["A Grüneisen parameter is −d ln ν/d ln V, and a slope is that times the frequency over the bulk modulus, both at zero pressure and 0 K.", "In our tests, two codes' Grüneisen parameters differed by up to 0.15 for lines above 170 cm⁻¹, and mostly by up to 0.4 for those from 90 to 150, and none under 90 was compared.", "The k-points can move a metal's low modes far: in our tests a denser mesh raised one by half in one metal, and made a large imaginary one real in another.", "The remaining notes are on the crystal's structure and ground state.", "A real form can lie above another if it is made at high pressure or temperature. DFT can also misrank two forms, as r²SCAN puts rutile above anatase, and hcp Co above bcc."], "caution": "Some of these results are doubtful; see the notes after them.", "values": {"highest_mode_slope_cm-1_per_GPa": 3.0, "highest_mode_gruneisen_parameter": 1.06, "least_gruneisen_parameter_of_modes_from_50_cm-1": 1.06, "modes": [{"frequency_cm-1": 216, "symmetry": "Eg", "allowed_in": "Raman", "gruneisen_parameter": 1.35, "slope_cm-1_per_GPa": 1.2, "kinetic_energy_and_motion": "V 100%"}, {"frequency_cm-1": 381, "symmetry": "A1g", "allowed_in": "Raman", "gruneisen_parameter": 1.3, "slope_cm-1_per_GPa": 2.1, "kinetic_energy_and_motion": "V 100%"}, {"frequency_cm-1": 668, "symmetry": "A2u", "allowed_in": "infrared", "gruneisen_parameter": 1.24, "slope_cm-1_per_GPa": 3.5, "kinetic_energy_and_motion": "C 89%; stretches V–C"}, {"frequency_cm-1": 684, "symmetry": "Eu", "allowed_in": "infrared", "gruneisen_parameter": 1.06, "slope_cm-1_per_GPa": 3.0, "kinetic_energy_and_motion": "C 89%; stretches V–C"}], "bulk_modulus_GPa": 238, "percent_change_of_axes_for_1_percent_of_volume": {"a": 0.33, "c": 0.35}}, "structure": {"cell": {"a": 2.877, "c": 4.502}, "sites": [["V", "2d", "1/3", "2/3", 0.2543], ["C", "1a", 0, 0, 0]], "relaxed_in": "r²SCAN", "starting_structure": "a calculated one from the Materials Project"}, "ground_state": {"method": "r²SCAN", "program": "dft", "energy_above_hull_meV_per_atom": 12, "magnetic_order": "none"}, "notes_on_the_results": {"notes": ["If it's really a metal, free electrons largely hide the infrared lines.", "A separate calculation of its harmonic spectrum, by frozen waves, found no imaginary mode at its own wavevectors.", "The remaining notes are on the crystal's structure and ground state.", "The crystal lies 12 meV per atom above another structure of this formula, one built by analogy with a form of Nb₂C, in space group Pnma."]}, "run_times": {"this_property": ["r²SCAN relaxation in a fixed cell, 5 runs (3 atoms, 7,935 k-points): from 8 s (1 step) to 12 s (3 steps) on 16 vCPUs (AMD EPYC), summing to 50 s.", "r²SCAN DFPT Γ-point phonons with their ground state, 3 runs (3 atoms, 7,605 k-points): 91 s to 1.9 min each on 16 vCPUs (AMD EPYC), summing to 5.3 min.", "Together these used 98 vCPU-minutes."]}}